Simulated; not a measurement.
{"formula": "ZnC6H2O4N2·2H2O", "space_group": "P-1", "property": "point defect", "of": {"defect": "Cl on O's site", "site": ["O", "2i", 0.4365, 0.287, 0.1323]}, "method": {"name": "r²SCAN+rVV10 supercell at one k-point, searched from several starting structures in PBEsol, relaxed in VASP, given its energies by single points in our DFT code, corrected for its size, and set against HSE06's band edges", "program": "VASP 6.6.1 for the supercells' structures, with our DFT code for their energies, our DFT code for the band edges and the permittivity, and pydefect 0.10.1 for the correction", "known_error": "Twenty donors' levels were 0.15 eV from measured ones on average, but the seven deeper than 0.1 eV were 0.4 off and the worst 1.4; formation energies were 0.5 eV off for Schottky and Frenkel pairs, nearly all in halides, and a like calculation of neutral oxygen vacancies was 0.8 eV off. All those tests but the oxygen vacancies' had VASP's energies for the supercells, and not our DFT code's. The cells weren't relaxed again in our DFT code, which would usually change the energies only slightly."}, "notes": ["The remaining notes are on the crystal's structure and ground state.", "The gap in r²SCAN+rVV10 is typically 20 to 30% too narrow, by our tests."], "caution": "Some of these results are doubtful; see the notes after them.", "values": {"host_band_gap_eV": 3.6, "stable_charges": [1, 0], "further_charges_may_be_stable": true, "transition_levels": [{"charges": "+1/0", "above_valence_band_eV": null, "below_conduction_band_eV": null}], "formation_energy_with_fermi_level_at_valence_band_top_eV": {"+1": -1.37, "0": null}, "formation_energy_with_fermi_level_in_mid_gap_eV": 0.43, "growth_for_these_energies": {"chemical_potentials_from_elements_at_0_K_eV": {"Cl": -1.86, "O": -2.23}, "in_equilibrium_with": ["the phases into which the crystal would decompose, in its place", "elemental C", "solid C₃H₃O₃N₃ from the Materials Project", "solid NH₄CH₂O₂N from the Materials Project", "solid NH₄HCO₃ from the Materials Project", "solid NH₄Cl from the Materials Project"]}}, "structure": {"cell": {"a": 4.973, "b": 6.392, "c": 7.007, "alpha": 100.38, "beta": 102.99, "gamma": 112.57}, "sites": [["Zn", "1a", 0, 0, 0], ["C", "2i", 0.0938, 0.8758, 0.3796], ["C", "2i", 0.1058, 0.8575, 0.576], ["C", "2i", 0.2151, 0.7454, 0.247], ["O", "2i", 0.1916, 0.7724, 0.0697], ["O", "2i", 0.3351, 0.6288, 0.3233], ["O", "2i", 0.4365, 0.287, 0.1323], ["N", "2i", 0.0132, 0.9832, 0.695], ["H", "2i", 0.1978, 0.7459, 0.6371], ["H", "2i", 0.4274, 0.436, 0.1912], ["H", "2i", 0.4182, 0.6934, 0.9452]], "relaxed_in": "r²SCAN+rVV10", "starting_structure": "a measured one from the Crystallography Open Database"}, "ground_state": {"method": "r²SCAN+rVV10", "program": "our DFT code", "energy_above_hull_meV_per_atom": 150, "magnetic_order": "none"}, "notes_on_the_results": {"notes": ["Charges from +1 to −1 were calculated, in a supercell of 84 atoms whose images lie 9.5 Å apart. There, at one mean-value k-point, away from Γ, VASP relaxed twelve defect structures with PBEsol, and then, with r²SCAN+rVV10, the best at each charge that the defect held. A relaxation stops, often at its first step in the second functional, once it is predicted to gain under 4 meV more in the first or 8 meV in the second, and that gain is counted. One that runs out of steps may have up to 50 meV left. The size correction (after Kumagai and Oba) uses a static permittivity of 3.8 to 5.8 by axis. Of three sites it is on the one that is lowest at a charge of +1, by 1.07 and 1.48 eV in PBEsol. Its other charges were started only there, and on another site its levels may differ.", "Aligned by the mean electrostatic potential, HSE06's valence-band top lies 0.90 eV below r²SCAN+rVV10's, and its conduction-band bottom 0.45 eV above r²SCAN+rVV10's, whose gap is 2.25 eV with the supercell's settings. Unless it is said below, a deep level stays put while those edges move, so its depth changes by that edge's shift.", "The formation energies and levels are from single points in our DFT code with r²SCAN+rVV10, at the same k-point, on the structures that VASP relaxed: the perfect cell's and the defect's at a charge of +1. The elements' energies are our DFT code's too, as the chemical potentials are. The structures, the spins, the orbitals that decide which states count, the trapped electron's binding and the band masses are VASP's. So are r²SCAN's own gap and band edges above.", "The level (+1/0) isn't settled: at a charge of 0, the search for a trapped electron found only one that has at most a quarter of its orbital on any one atom, and whose depth this method can't give. Such a carrier can still be a small polaron that one atom shares with its neighbours. By r²SCAN or r²SCAN+rVV10, with the self-interaction taken out, most that we examined had over two thirds of their orbital on seven atoms. It isn't known whether the defect can turn negative.", "At a charge of +1, it has 2 H at 1.78 Å, where O had 2 H at 0.99 Å, and lies 0.4 Å off the site, and 2 H atoms have moved 0.9 to 1.0 Å away from the defect's site.", "By these energies the crystal can't form from H₂, N₂ and O₂ at 1000 K and 1 bar (−0.71 eV for H, −1.03 eV for N and −1.10 eV for O), so, of the growths that its competing phases allow, the one that needs the least of those gases is taken, whether or not it is the best. These energies put the crystal 149 meV per atom above its competing phases of other formulas, so it is taken as level with them, which narrows the chemical potentials' range or fixes them.", "At a charge of −1 the extra electrons spread widely from each of the search's usual starting structures that settled in PBEsol, whose conduction band lies too low. So four distorted starting structures were relaxed again at a k-point where that band lies 0.14 eV higher. None gave a settled structure with those electrons localised in the gap. A DX centre isn't ruled out.", "These further numbers aren't settled. At a charge of 0 the search for a trapped electron found one that is bound by 1.43 eV, but only 20% of it lies on its leading atom. The distortion that traps the electron costs 0.63 eV, so that its light would peak at 1.55 eV.", "These numbers aren't settled, and are only for information. With the Fermi level at the valence-band top, the formation energy came out at 1.99 eV or less at a charge of 0. A bound isn't a run's energy, but that of the next charge with a weakly bound carrier added.", "With the Fermi level less than 1.37 eV above the valence-band top its energy is below zero, so it would form until it had pushed the Fermi level back. No growth is in equilibrium with so unstable a crystal. Its own atoms' chemical potentials are on average 0.15 eV higher than those that are used, and one element's may be many times that, which would shift the formation energies, but not the levels. The supercell's shape and volume were held, and the strain around this Cl reaches its images, so the formation energies may be too high or too low.", "Only the nearest neighbours are listed, so longer bonds may be left out. HSE06 often makes so wide a gap too narrow, by a few tenths of an eV or, in the widest, by over 2 eV, so levels may lie further from one edge or both than is given, and one just inside the true gap may be missed. The edges' error also passes into the formation energies of charged states, and of those with a shallow or localised carrier.", "The remaining notes are on the crystal's structure and ground state.", "Its volume ends 6% smaller than in the measured structure from which it began. The calculation leaves out thermal and zero-point expansion."]}, "run_times": {"this_property": ["Our DFT code, r²SCAN single point (21 atoms, 60 k-points): 9 s on 4 vCPUs (AMD EPYC).", "Our DFT code, r²SCAN single point (21 atoms, 240 k-points): 13 s on 16 vCPUs (AMD EPYC).", "Our DFT code, r²SCAN single point with band energies, 3 runs (21 atoms, 60 k-points): from 6 s (bands at 30 k-points) to 10 s (bands at 212 k-points) on 16 vCPUs (AMD EPYC), summing to 23 s.", "Our DFT code, HSE06 single point with band energies (21 atoms, 60 k-points, bands at 3 k-points): 54 s on 16 vCPUs (AMD EPYC).", "Our DFT code, r²SCAN single point with band energies (21 atoms, 108 k-points, bands at 4 k-points): 5 s on 16 vCPUs (AMD EPYC).", "Our DFT code, r²SCAN DFPT Γ-point phonons, permittivity and Born charges with their ground state (21 atoms, 96 k-points, further k-points of its own for the field's response): 80 s on 16 vCPUs (Intel Xeon).", "pydefect, finite-size charge corrections, 20 runs: 2 to 5 s each on 4 vCPUs (AMD EPYC), summing to 64 s.", "Our DFT code, r²SCAN+rVV10 single point, 2 runs (84 atoms, 1 k-point): 27 s (charged cell) and 36 s on 4 vCPUs (Intel Xeon).", "Our DFT code, r²SCAN+rVV10 single point with band energies (21 atoms, 108 k-points, bands at 4 k-points): 34 s on 4 vCPUs (Intel Xeon).", "Its runs, timed or not, include those on the perfect crystal, and any on an element, but not those behind its hull of competing phases."]}}